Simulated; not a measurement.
{"formula": "GaCr3N2", "space_group": "Cmcm", "property": "electric field gradients and quadrupole couplings", "method": {"name": "r²SCAN", "program": "dft", "known_error": "In our tests on 74 crystals, none a known magnet or with a U, 83 quadrupole couplings lay typically 10% from the measured ones, but small ones can be far off, and in four salts with nearly degenerate d orbitals Fe's Mössbauer splittings were mostly 1.6 to 3 times too large."}, "notes": ["The gradients are for atoms at rest. Vzz is the tensor's principal value of largest size. A coupling is the size of eQVzz/h, for the isotope's tabulated quadrupole moment Q (Stone, IAEA, INDC(NDS)-0833, 2021). A site's number counts its element's sites in the structure's order.", "The gradients are those of the magnetic state, whose order, uneven filling of the orbitals or slight distortion can give a site a gradient or an asymmetry that the structure's symmetry forbids. Where it makes a site's atoms differ, the largest is given. An NQR line leaves out the hyperfine field of that order, which would split it.", "The remaining notes are on the crystal's structure and ground state.", "r²SCAN can give a metal moments that are too large, or that the real one lacks, and can choose the wrong order."], "caution": "Some of these results are doubtful; see the notes after them.", "values": {"sites": {"Ga": {"Vzz_1e21_V_per_m2": -12.4, "asymmetry": 0.13, "Vzz_axis": "along c", "isotope": "69Ga", "quadrupole_coupling_size_MHz": 51.3, "highest_NQR_line_MHz": 25.7}, "Cr1": {"Vzz_1e21_V_per_m2": 1.95, "asymmetry": 0.15, "isotope": "53Cr", "quadrupole_coupling_size_MHz": 7.08, "highest_NQR_line_MHz": 3.55}, "Cr2": {"Vzz_1e21_V_per_m2": -0.88, "asymmetry": 0.07, "isotope": "53Cr", "quadrupole_coupling_size_MHz": 3.2, "highest_NQR_line_MHz": 1.6}, "N": {"Vzz_1e21_V_per_m2": -0.27, "asymmetry": 0.81, "isotope": "14N", "quadrupole_coupling_size_MHz": 0.132, "highest_NQR_line_MHz": 0.126}}}, "structure": {"cell": {"a": 2.966, "b": 4.883, "c": 17.837}, "sites": [["Ga", "4c", 0, 0.022, 0.25], ["Cr", "4a", 0, 0, 0], ["Cr", "8f", 0, 0.3095, 0.633], ["N", "8f", 0, 0.3426, 0.069]], "relaxed_in": "r²SCAN", "starting_structure": "a calculated one from the Open Quantum Materials Database"}, "ground_state": {"method": "r²SCAN", "program": "dft", "energy_above_hull_meV_per_atom": 22, "magnetic_order": "antiferromagnetic"}, "notes_on_the_results": {"notes": ["By Löwdin's projections, Ga's p orbital along the axis of Vzz holds 1.03 electrons, and the two across it 0.67 each on average. These counts move charge from anions to cations, so they compare only between sites with like neighbours, and to about 0.03 electron. In our tests such counts followed large changes of a gradient, but not always those of about 10%.", "At Cr1, Cr2 and N, a coarser mesh of k-points may change the gradient by up to a quarter, or by 0.04 × 10²¹ V/m² where it is small.", "Where the asymmetry is near 1, Vzz's sign and axis say little.", "The remaining notes are on the crystal's structure and ground state.", "The crystal's relaxation began in space group P6_3/mmc with 12 atoms in the primitive cell, and didn't keep that symmetry."]}, "run_times": {"this_property": ["r²SCAN single point with electric field gradients, 2 runs (24 atoms, spin-polarised): 29 s (336 k-points) and 61 s (726 k-points) on 16 vCPUs.", "r²SCAN single point (24 atoms, 336 k-points, spin-polarised): 67 s on 16 vCPUs (Intel Xeon).", "Together these used 42 vCPU-minutes."]}}